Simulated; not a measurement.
{"formula": "La5Ir2AgIn2", "space_group": "P4/mbm", "property": "plasma frequency and Fermi velocity", "method": {"name": "r²SCAN", "program": "The DFT code and BoltzTraP2 26.3.1", "known_error": "In our tests on 28 metals, its plasma frequencies missed the measured ones by 13% in the median and were mostly too high, most of all in the magnets Fe and FeSn, at 1.7 and 2.6 times the measured."}, "notes": ["BoltzTraP2 interpolated the bands from 270 irreducible k-points. The sums over the Fermi surface are at 300 K, without spin–orbit coupling. The plasma frequency is Drude's, unscreened. All electrons are taken to have one mean free path λ, which isn't calculated. Correlations that make electrons heavier are left out."], "structure": {"cell": {"a": 12.247, "c": 3.839}, "sites": [["La", "2c", 0, 0.5, 0.5], ["La", "8j", 0.0664, 0.2088, 0.5], ["Ir", "4g", 0.361, 0.861, 0], ["Ag", "2a", 0, 0, 0], ["In", "4g", 0.1855, 0.6855, 0]], "relaxed_in": "r²SCAN", "starting_structure": "a calculated one from the Alexandria database"}, "values": {"plasma_frequency_eV": 2.29, "rms_fermi_velocity_1e5_m_per_s": 3.25, "resistivity_times_mean_free_path_1e-16_ohm_m2": 36.2, "lowest_plasma_frequency_eV": 1.58, "highest_plasma_frequency_eV": 3.28, "resistivity_times_mean_free_path_along_best_axis_1e-16_ohm_m2": 20.2, "resistivity_times_mean_free_path_along_worst_axis_1e-16_ohm_m2": 59.9}, "ground_state": {"method": "r²SCAN", "program": "dft", "energy_above_hull_meV_per_atom": 66, "magnetic_order": "none"}, "notes_on_the_results": {"notes": ["The plasma frequency is 1.58 eV in the ab plane and 3.28 along c, with a root mean square of 2.29. On their own k-mesh, these sums have 0.55 states per eV and atom at the Fermi level.", "The resistivity times λ is 59.9 × 10⁻¹⁶ Ω m² in the ab plane and 20.2 along c, with a harmonic mean of 36.2."]}, "run_times": {"this_property": ["r²SCAN single point with band energies, 7 runs (20 atoms, 80 k-points): from 30 s (bands at 24 k-points) to 2.2 min (bands at 320 k-points) on 16 vCPUs, summing to 8.8 min.", "BoltzTraP2, band interpolation and Boltzmann transport, 4 runs (20 atoms): from 3 s (12 bands, 24 irreducible k-points) to 4 s (14 bands, 270 irreducible k-points) on 4 vCPUs (AMD EPYC), summing to 13 s.", "Together these used 2.4 vCPU-hours."]}}